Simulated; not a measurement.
{"formula": "RbVP2S7", "space_group": "C2", "property": "dielectric response", "method": {"name": "r²SCAN+rVV10 finite displacements for the vibrations and the Born charges, by forces and Berry phases, and HSE06 perturbation theory for the electronic permittivity, at 0 K, in its magnetic order", "program": "dft", "known_error": "In our tests of this method on magnetic insulators in which HSE06 gave a value, most of them with a U, the electronic permittivity was typically 5% from the measured one (12 crystals, whose mean errors reached 10%), and the static one typically 7% (15, many measured at room temperature, whose mean errors reached 21%)."}, "notes": ["Perturbation theory here doesn't take r²SCAN with spin, so the electronic permittivity is HSE06's, on the same structure.", "The indices and the reflectance, at normal incidence, hold well below the gap and above the vibrations, and the polarisability is by Clausius and Mossotti's relation. A single permittivity is a mean over directions, and the single index and the reflectance follow from the mean electronic permittivity. The principal indices are listed lowest first, and the birefringence is their spread.", "Tensors have x along a and y in the plane of a and b, and a Born tensor is that of the atom at its site's listed position, with a row for each direction of the field. An element's sites are numbered in the structure's order.", "The listed frequencies are harmonic, at Γ and transverse, with each degenerate set given once. Stability away from Γ wasn't calculated.", "The static permittivity is for a cell that keeps its shape, so it leaves out any part from a piezoelectric strain.", "The remaining notes are on the crystal's structure and ground state.", "Without a U, the gap in r²SCAN+rVV10 of a compound with moments on an open d shell can be several times too narrow.", "r²SCAN+rVV10 can choose the wrong magnetic order, or give one to a crystal that really has none."], "caution": "Some of these results are doubtful; see the notes after them.", "structure": {"cell": {"a": 8.589, "b": 9.572, "c": 6.431, "beta": 97.83}, "sites": [["Rb", "2a", 0, 0, 0], ["V", "2b", 0, 0.3837, 0.5], ["P", "4c", 0.198, 0.7398, 0.5851], ["S", "2b", 0, 0.875, 0.5], ["S", "4c", 0.1322, 0.5672, 0.7286], ["S", "4c", 0.1602, 0.3589, 0.2116], ["S", "4c", 0.1915, 0.221, 0.6732]], "relaxed_in": "r²SCAN+rVV10", "starting_structure": "a calculated one from the Materials Project"}, "values": {"static_permittivity": 10.6, "electronic_permittivity": 4.81, "ionic_permittivity": 5.74, "refractive_index": 2.19, "principal_refractive_indices": [1.943, 2.233, 2.382], "birefringence": 0.439, "reflectance_below_the_gap": 0.14, "electronic_polarisability_Å3_per_formula_unit": 35.0, "static_permittivity_tensor": [[15.0, 0, 1.02], [0, 9.15, 0], [1.02, 0, 7.49]], "electronic_permittivity_tensor": [[5.67, 0, 0.08], [0, 4.99, 0], [0.08, 0, 3.78]], "born_charges_e": [{"site": "Rb", "mean": 1.38, "tensor": [[1.33, 0, 0.01], [0, 1.21, 0], [-0.03, 0, 1.6]]}, {"site": "V", "mean": 2.85, "tensor": [[4.31, 0, 0.64], [0, 3.21, 0], [0.02, 0, 1.04]]}, {"site": "P", "mean": 2.86, "tensor": [[4.22, 0.41, -0.66], [1.23, 3.05, -1.08], [0, -0.13, 1.33]]}, {"site": "S1", "mean": -1.39, "tensor": [[-2.55, 0, -0.19], [0, -1.13, 0], [-0.23, 0, -0.5]]}, {"site": "S2", "mean": -1.46, "tensor": [[-1.53, -1.02, -0.06], [-0.92, -2.32, 0.24], [-0.09, 0.18, -0.54]]}, {"site": "S3", "mean": -1.37, "tensor": [[-2.08, 0.67, 0.06], [0.53, -1.0, 0.16], [-0.08, 0.29, -1.02]]}, {"site": "S4", "mean": -1.45, "tensor": [[-2.15, 0.37, 0.43], [0.72, -1.37, 0.12], [0.3, 0.14, -0.84]]}], "infrared_active_frequencies_cm-1": [24, 43, 62, 79, 109, 113, 121, 123, 163, 165, 172, 198, 205, 207, 227, 246, 251, 254, 267, 302, 307, 330, 390, 402, 457, 524, 581, 586, 598, 599], "permittivity_that_each_adds": [1.11, 0.57, 0.14, 0.86, 0.19, 0.01, 0.58, 0.0, 0.0, 0.02, 0.21, 0.21, 0.01, 0.02, 0.0, 0.26, 0.04, 0.3, 0.52, 0.07, 0.0, 0.02, 0.15, 0.0, 0.08, 0.03, 0.0, 0.11, 0.17, 0.06], "other_optical_frequencies_cm-1": [], "highest_polar_longitudinal_frequency_cm-1": 632}, "ground_state": {"method": "r²SCAN+rVV10", "program": "dft", "energy_above_hull_meV_per_atom": 0, "magnetic_order": "antiferromagnetic"}, "notes_on_the_results": {"notes": ["Of the 5.74 that the ions add to the mean permittivity, 1.11 comes from the vibration at 24 cm⁻¹ (kinetic energy 60% S and 34% Rb), 0.86 from that at 79 cm⁻¹ (74% S and 25% Rb) and 0.58 from that at 121 cm⁻¹ (55% S, 24% V and 18% P). The polar vibrations' mean frequency, weighted by what each adds and taken over inverse squares, is 48 cm⁻¹.", "The lowest optical vibration's kinetic energy is 60% S and 34% Rb, and the highest one's 58% P and 39% S.", "Where the gap without exact exchange is narrow or closed, as it is here, HSE06's electronic permittivity can be far off.", "For comparison, the crystal was relaxed again and calculated wholly in PBEsol, with a U of 2.4 eV on V, without dispersion forces. Its volume there is 1.2% larger. Its gap on the k-mesh is then 1.24 eV. That gives a mean electronic permittivity of 5.58 and no firm static one, with the lowest vibration at 14 cm⁻¹. That relaxation, and any run in PBEsol with phonons or Berry phases, count in this record's times, but not in its values."]}, "run_times": {"this_property": ["r²SCAN+rVV10 finite-difference Γ-point phonons with their ground state, 2 runs (22 atoms, spin-polarised): 12 min (54 k-points) and 36 min (168 k-points) on 16 vCPUs (AMD EPYC).", "r²SCAN+rVV10 single point with Berry-phase polarisation, 34 runs (22 atoms, 120 k-points, spin-polarised): 36 to 90 s each on 16 vCPUs, summing to 39 min.", "HSE06 single point (22 atoms, 20 k-points, spin-polarised): 56 s on 16 vCPUs (AMD EPYC).", "HSE06 DFPT permittivity and Born charges with their ground state (22 atoms, 20 k-points, further k-points of its own for the field's response, spin-polarised): 10 min on 32 vCPUs (AMD EPYC).", "PBEsol+U single point, 4 runs (22 atoms, spin-polarised): from 12 s (12 k-points, light settings) to 19 s (20 k-points) on 4 vCPUs (AMD EPYC), summing to 66 s.", "PBEsol+U single point (22 atoms, 84 k-points, spin-polarised): 17 s on 16 vCPUs (AMD EPYC).", "PBEsol+U search for the lowest filling of the orbitals, 2 runs (22 atoms, 6 k-points, spin-polarised, light settings): 10 to 35 s each on 4 vCPUs (AMD EPYC).", "PBEsol+U relaxation (22 atoms, 20 k-points, spin-polarised, 7 steps): 18 s on 16 vCPUs (AMD EPYC).", "PBEsol+U single point with band energies, 2 runs (22 atoms, 84 k-points, spin-polarised): 16 s (bands at 16 k-points) and 35 s (bands at 57 k-points) on 16 vCPUs (AMD EPYC).", "PBEsol+U DFPT Γ-point phonons, permittivity and Born charges with their ground state (22 atoms, 54 k-points, further k-points of its own for the field's response, spin-polarised): 5.2 min on 16 vCPUs (AMD EPYC).", "PBEsol+U DFPT Γ-point phonons with their ground state (22 atoms, 168 k-points, spin-polarised): 8.0 min on 16 vCPUs (AMD EPYC).", "Together these used 33 vCPU-hours."]}}